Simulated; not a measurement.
{"formula": "LaZn2As2", "space_group": "P-3m1", "property": "plasma frequency and Fermi velocity", "method": {"name": "r²SCAN", "program": "The DFT code and BoltzTraP2 26.3.1", "known_error": "In our tests on 28 metals, its plasma frequencies missed the measured ones by 13% in the median and were mostly too high, most of all in the magnets Fe and FeSn, at 1.7 and 2.6 times the measured."}, "notes": ["BoltzTraP2 interpolated the bands from 606 irreducible k-points. The sums over the Fermi surface are at 300 K, without spin–orbit coupling. The plasma frequency is Drude's, unscreened. All electrons are taken to have one mean free path λ, which isn't calculated. Correlations that make electrons heavier are left out."], "values": {"plasma_frequency_eV": 3.92, "rms_fermi_velocity_1e5_m_per_s": 6.15, "resistivity_times_mean_free_path_1e-16_ohm_m2": 20.2, "lowest_plasma_frequency_eV": 1.38, "highest_plasma_frequency_eV": 4.7, "resistivity_times_mean_free_path_along_best_axis_1e-16_ohm_m2": 14.2, "resistivity_times_mean_free_path_along_worst_axis_1e-16_ohm_m2": 125}, "structure": {"cell": {"a": 4.297, "c": 6.883}, "sites": [["La", "1a", 0, 0, 0], ["Zn", "2d", "1/3", "2/3", 0.3547], ["As", "2d", "1/3", "2/3", 0.7254]], "relaxed_in": "r²SCAN", "starting_structure": "a calculated one from the Alexandria database"}, "ground_state": {"method": "r²SCAN", "program": "dft", "energy_above_hull_meV_per_atom": 71, "magnetic_order": "none"}, "notes_on_the_results": {"notes": ["The plasma frequency is 4.70 eV in the ab plane and 1.38 along c, with a root mean square of 3.92. On their own k-mesh, these sums have 0.34 states per eV and atom at the Fermi level.", "The resistivity times λ is 14.2 × 10⁻¹⁶ Ω m² in the ab plane and 125 along c, with a harmonic mean of 20.2."]}, "run_times": {"this_property": ["r²SCAN single point with band energies, 4 runs (5 atoms, 450 k-points): from 12 s (bands at 94 k-points) to 25 s (bands at 320 k-points) on 4 vCPUs (AMD EPYC), summing to 74 s.", "r²SCAN single point with band energies (5 atoms, 450 k-points, bands at 606 k-points): 11 s on 16 vCPUs (AMD EPYC).", "BoltzTraP2, band interpolation and Boltzmann transport, 3 runs (5 atoms, 2 bands): from 4 s (94 irreducible k-points) to 4 s (606 irreducible k-points) on 4 vCPUs, summing to 12 s.", "Together these used 8.7 vCPU-minutes."]}}